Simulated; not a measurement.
{"formula": "BaCaLaSbO6", "space_group": "P-1", "property": "band gap under pressure", "method": {"name": "r²SCAN, from cells of slightly less and more volume with the shape and atoms relaxed, at 0 K", "program": "dft", "known_error": "In our tests of r²SCAN on nine mostly stiff crystals without moments, the gap's dE/d ln V was on average 1.0 eV from the measured one and its dE/dP 7 meV per GPa, though a soft crystal's error per GPa can be many times that."}, "notes": ["The slopes leave out spin–orbit coupling, which can change them.", "The remaining notes are on the crystal's structure and ground state.", "The gap in r²SCAN is typically 20 to 30% too narrow, by our tests."], "structure": {"cell": {"a": 5.957, "b": 5.987, "c": 8.541, "alpha": 90.33, "beta": 90.42, "gamma": 90.24}, "sites": [["Ba", "2i", 0.0082, 0.5271, 0.75], ["Ca", "2i", 0.4984, 0.9698, 0.2452], ["La", "1a", 0, 0, 0], ["La", "1h", 0.5, 0.5, 0.5], ["Sb", "1b", 0, 0, 0.5], ["Sb", "1e", 0.5, 0.5, 0], ["O", "2i", 0.1009, 0.9871, 0.2741], ["O", "2i", 0.1787, 0.2767, 0.5256], ["O", "2i", 0.2218, 0.3202, 0.9846], ["O", "2i", 0.2752, 0.8256, 0.5644], ["O", "2i", 0.3323, 0.7823, 0.9431], ["O", "2i", 0.4473, 0.5695, 0.2269]], "relaxed_in": "r²SCAN", "starting_structure": "a calculated one from the Alexandria database"}, "values": {"gap_slope_with_pressure_meV_per_GPa": 40.9, "gap_slope_with_log_volume_eV": -5.19, "least_direct_gap_slope_with_log_volume_eV": -6.09, "hydrostatic_bulk_modulus_GPa": 127}, "ground_state": {"method": "r²SCAN", "program": "dft", "energy_above_hull_meV_per_atom": 75, "band_gap_eV": 4.39, "band_gap_with_spin_orbit_eV": 4.38, "magnetic_order": "none"}, "notes_on_the_results": {"notes": ["With 2% less and more volume (steps of 0.02 in ln V), and the shape and atoms relaxed, the pressure changes by +2.64 and −2.44 GPa, which is a bulk modulus of 127 GPa. Each 1% of volume changes a by 0.36%, b by 0.26% and c by 0.37%, and the angles too.", "The r²SCAN gap changes by +102 meV when squeezed and by −106 meV when stretched, so dE/d ln V is −5.19 eV and dE/dP is 40.9 meV per GPa.", "The least direct gap changes by +120 meV when squeezed and by −123 meV when stretched, so its dE/d ln V is −6.09 eV and its dE/dP is 48.0 meV per GPa."]}, "run_times": {"this_property": ["r²SCAN relaxation in a fixed cell, 11 runs (20 atoms, 140 k-points): from 24 s (3 steps) to 43 s (5 steps) on 16 vCPUs (AMD EPYC), summing to 6.2 min.", "r²SCAN single point with band energies, 3 runs (20 atoms, 36 k-points, bands at 38 k-points): 9 to 12 s each on 16 vCPUs (AMD EPYC), summing to 32 s.", "Together these used 1.8 vCPU-hours."]}}